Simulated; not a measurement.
{"formula": "RbK3Br4", "space_group": "Cmmm", "property": "spin–orbit splittings at the band edges", "method": {"name": "r²SCAN with spin–orbit coupling", "program": "dft", "known_error": "In our tests on 11 semiconductors with no atom heavier than tellurium, r²SCAN's split-off energies were typically 5% under the measured ones (in Carrier and Wei, arXiv:cond-mat/0403409), while its gaps are usually too narrow, and its spin splittings have had only one test against measurement (Sakano et al., arXiv:1205.3005)."}, "notes": ["The bands, and so the gap, were made self-consistent with spin–orbit coupling, with no atom moved.", "The crystal has an inversion, which with time reversal keeps every level twofold, so no band's spins are split.", "The remaining notes are on the crystal's structure and ground state.", "The gap of a halide in r²SCAN+rVV10 is typically 25 to 35% too narrow, by our tests."], "caution": "Some of these results are doubtful; see the notes after them.", "values": {"r²SCAN_gap_without_the_coupling_eV": 5.09, "r²SCAN_gap_with_the_coupling_eV": 4.93, "valence_top_at": "Γ", "conduction_bottom_at": "Γ", "valence_spin_splitting_meV": 0, "valence_spin_splitting_coefficient_α_eV_Å": 0, "conduction_spin_splitting_meV": 0, "conduction_spin_splitting_coefficient_α_eV_Å": 0}, "structure": {"cell": {"a": 9.369, "b": 13.241, "c": 4.678}, "sites": [["Rb", "2a", 0, 0, 0], ["K", "2b", 0.5, 0, 0], ["K", "4f", 0.25, 0.25, 0.5], ["Br", "4h", 0.2587, 0, 0.5], ["Br", "4i", 0, 0.2543, 0]], "relaxed_in": "r²SCAN+rVV10", "starting_structure": "a calculated one from the Alexandria database"}, "ground_state": {"method": "r²SCAN+rVV10", "program": "dft", "energy_above_hull_meV_per_atom": 4, "magnetic_order": "none"}, "notes_on_the_results": {"notes": ["Without the coupling, the valence edge at Γ has three levels within 4.8 meV. With it, the second pair of levels there lies 4.1 meV lower than the first, and the third 277 meV lower. The closest fit to one threefold level has a split-off energy of 275 meV. That doesn't count as a value, since without the coupling another level lies only 264 meV beyond them, and may be among those pairs.", "Without the coupling, the conduction edge isn't a threefold level that lies clear of the other bands, so it gets no split-off energy."]}, "run_times": {"this_property": ["r²SCAN single point, 2 runs (8 atoms): 9 s (32 k-points) and 14 s (128 k-points) on 4 vCPUs (Intel Xeon).", "r²SCAN single point with band energies, 2 runs (8 atoms, 32 k-points): 12 s (bands at 5 k-points) and 23 s (bands at 79 k-points) on 4 vCPUs (Intel Xeon).", "r²SCAN+SOC single point with band energies (8 atoms, 32 k-points, with a search for the band edges over many further k-points): 7 s on 16 vCPUs (Intel Xeon).", "Together these used 5.7 vCPU-minutes."]}}